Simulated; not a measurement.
{"material": "amorphous SiO₂/largely crystalline HfO₂ with an oxide layer of 50% Ge and 50% Li, at 3.6×10¹⁴ cations/cm²", "family": "thinner and thicker dipole layers between amorphous silica and largely crystalline hafnia", "design": {"dopant": "Li", "codopant": "Ge", "share": 50, "cations": 4}, "added_cations_1e14_per_cm2": {"Ge": 1.81, "Li": 1.81}, "method": "Learned potentials made this structure. NEP89 quenched the two films, and PET-MAD relaxed them, and then, with every mass set to 25 u, melted the middle of the stack at 5000 K, held it at 3200 K for 4.5 ps, cooled it to 1400 K in 9 ps and then to 100 K, and relaxed it. r²SCAN at 500 eV (PAW, Γ point, dipole correction) then relaxed it for up to 12 steps, towards 0.12 eV/Å. Atoms tagged 0 stayed where the potentials put them, and those tagged 2 moved as one body. The undoped stacks' and crystalline oxides' values were calculated beforehand in the DFT code, with the same PAW files. A threshold shift is the vacuum step of a blank, which is the same stack with a layer of HfO₂, less this stack's. The blank's layer has as many cations as this one. What HSE06 adds to the blank is taken from a blank with eight. No cell was tested for whether bonds still join the silica to the hafnia.", "check_against_measurements": "At this dose the method failed its check. With La, Al and Y, mean shifts from the blank were 0.165 V off, where predicting no shift gives 0.166, though the three came out in the measured order. From the stack with no layer, which wasn't the check's zero, they were 0.05 V off. The measured values were interpolated or scaled from other doses, and the other elements and quantities are unchecked at this one. No measured shift was compared for Ge. No measured shift was compared for Li.", "limits": "There is no silicon channel, gate metal or fixed charge, and the layer was put at the interface by hand. The potentials have no explicit long-range electrostatics. PET-MAD's energies favour large dipoles more than r²SCAN's do, so it probably exaggerates differences between layers. The slab's free faces can set its gap. The melt's height is fixed by an assumed volume for each oxide, which the added thickness mostly repeats.", "note": "This is one small glass. Its step scatters from glass to glass by 0.6 to 1.2 V, depending on the layer, so only the mean of many is a prediction. A state's shares are as the DFT code divides it among the atoms, and another division would give other shares.", "zero_of_the_shifts": "The blank only adds HfO₂ to HfO₂, which should shift nothing, yet its vacuum step lies 0.21 ± 0.05 V from that of the stack with no layer, for an unknown cause. So the zero of these shifts is unsure by about that much, and those from the blank were mostly more negative than the measured ones.", "threshold_shift_of_all_cells_V": {"mean": -0.476, "standard_error": 0.076, "cells": 126, "mean_from_the_stack_with_no_layer": -0.257}, "r2SCAN": {"vacuum_step_hafnia_less_silica_eV": -1.224, "slab_gap_eV": 4.33, "highest_filled_state_shares": {"O": 0.95, "Si": 0.02, "Hf": 0.02, "Ge": 0.01, "Li": 0.0}, "lowest_empty_state_shares": {"O": 0.43, "Si": 0.01, "Hf": 0.45, "Ge": 0.11, "Li": 0.0}, "threshold_shift_V": 0.417, "largest_force_left_eV_per_angstrom": 1.095, "dopants": {"Ge": {"effective_coordination_number": 4.43, "oxygen_bond_angstrom": 1.798, "share_of_its_oxygens_on_Si": 0.11, "share_of_its_oxygens_on_Hf": 0.89}, "Li": {"effective_coordination_number": 3.29, "oxygen_bond_angstrom": 1.999, "share_of_its_oxygens_on_Si": 0.14, "share_of_its_oxygens_on_Hf": 1.0}}, "Si_O_Si_bridges": 44, "oxygens_on_one_Si": 8, "O_O_bonds": 0}, "HSE06_on_that_structure": {"vacuum_step_hafnia_less_silica_eV": -1.316, "slab_gap_eV": 5.472}, "structure_from_the_learned_potentials": {"cell_angstrom": [10.5, 10.5, 27.0], "elements": "O Si Si O O Si Si O O Si O O Si O O O O O Si O O O O O O O O O Si O O Si O O O Si Si O O O Si O O O Si O O Si O O Si Si Si O Si O O O O Si O O Si Si Si O Si Si O O O O Hf Hf O Hf Hf O O O Hf Hf O O O O O O O O O O Hf O O O Hf Hf Hf O O O O O O Hf O Hf O O O O O O O O O Hf Hf Hf O O O Hf O O O Hf O O Hf Hf Hf O O Hf O O Hf O O Hf O Hf O Ge Ge Li O O Li O O", "tags": "100010111110100100110000101010101110111100001000010111000110101000100110121112112212122212122221121221112221121211222221211111121211212222111122111111111", "positions_angstrom": [[10.195, 0.164, 9.845], [2.773, 7.508, 6.043], [5.548, 6.995, 6.847], [3.584, 1.217, 7.788], [2.99, 0.632, 10.283], [3.217, 6.475, 8.553], [10.118, 5.179, 10.571], [2.378, 2.67, 11.873], [5.027, 9.779, 9.285], [6.356, 9.552, 10.297], [8.159, 2.405, 9.404], [2.497, 7.604, 7.642], [2.58, 1.049, 11.799], [8.548, 8.969, 5.885], [0.393, 4.509, 6.621], [9.455, 9.039, 11.824], [6.854, 7.806, 7.359], [10.115, 5.268, 8.984], [4.21, 0.704, 9.209], [7.223, 8.133, 10.47], [9.142, 8.653, 8.455], [6.147, 5.694, 6.085], [2.276, 0.732, 5.655], [8.913, 0.657, 7.422], [1.144, 4.744, 10.907], [10.33, 0.14, 5.277], [1.196, 0.161, 12.088], [8.212, 4.478, 7.328], [0.217, 9.795, 11.137], [4.796, 1.503, 5.505], [9.126, 4.058, 11.138], [2.027, 4.667, 6.575], [4.191, 7.784, 12.272], [5.839, 9.93, 11.759], [5.198, 1.904, 9.696], [0.05, 9.358, 8.875], [5.256, 3.515, 9.519], [3.648, 0.68, 12.937], [6.492, 1.804, 14.568], [2.96, 6.767, 10.147], [6.69, 4.342, 6.786], [7.545, 0.778, 5.161], [4.416, 7.71, 5.89], [2.776, 3.269, 6.165], [7.876, 1.556, 13.697], [5.593, 3.934, 7.928], [2.401, 5.958, 5.607], [9.656, 5.201, 7.437], [9.346, 6.672, 6.826], [7.741, 2.301, 12.247], [8.824, 0.057, 5.89], [2.629, 4.142, 11.238], [8.446, 7.751, 11.488], [0.87, 8.643, 10.098], [1.202, 10.078, 5.983], [2.55, 5.073, 8.063], [4.798, 6.534, 8.207], [9.466, 6.578, 11.052], [3.798, 4.026, 10.07], [6.364, 1.635, 5.918], [6.468, 3.96, 10.527], [6.475, 1.238, 7.501], [7.853, 3.126, 10.849], [3.366, 1.736, 6.272], [7.773, 1.135, 8.484], [0.888, 9.844, 7.573], [2.991, 6.841, 11.81], [8.456, 7.984, 7.151], [6.737, 3.186, 5.673], [1.631, 7.346, 12.665], [7.441, 0.012, 9.588], [1.851, 8.677, 5.389], [4.636, 3.167, 17.694], [4.606, 2.254, 21.413], [6.187, 9.866, 17.925], [7.988, 3.51, 17.702], [8.447, 8.809, 14.264], [2.854, 1.106, 21.837], [4.625, 6.849, 16.292], [8.508, 7.496, 15.904], [2.852, 10.171, 20.31], [6.358, 10.17, 20.308], [9.671, 2.223, 17.57], [4.605, 3.507, 19.831], [7.86, 7.452, 12.97], [6.357, 8.797, 21.778], [9.855, 8.796, 21.789], [8.116, 8.759, 19.826], [2.997, 8.976, 14.496], [2.853, 6.358, 21.838], [6.588, 7.376, 17.981], [4.605, 0.782, 20.022], [9.853, 4.916, 20.314], [8.105, 6.035, 20.018], [6.356, 1.105, 21.836], [1.04, 4.747, 16.26], [4.804, 8.197, 17.772], [4.605, 7.504, 21.41], [4.627, 9.431, 13.283], [1.097, 8.758, 19.826], [8.107, 3.509, 19.829], [9.89, 9.935, 18.116], [2.845, 4.643, 18.198], [8.205, 10.116, 16.152], [1.104, 0.786, 20.021], [2.852, 4.918, 20.316], [4.604, 6.032, 20.023], [1.188, 8.538, 17.728], [6.236, 4.547, 18.193], [6.356, 3.546, 21.784], [6.469, 2.159, 17.361], [8.107, 0.785, 20.018], [1.284, 7.184, 15.772], [9.862, 4.685, 18.208], [1.104, 3.507, 19.834], [2.851, 8.798, 21.778], [6.355, 6.357, 21.836], [8.107, 2.252, 21.411], [6.355, 4.919, 20.313], [9.848, 5.937, 16.52], [4.606, 8.757, 19.826], [4.122, 4.101, 16.048], [2.803, 7.321, 17.965], [8.194, 8.593, 17.657], [8.221, 4.804, 16.237], [3.008, 9.89, 18.108], [9.987, 7.372, 17.925], [8.107, 7.504, 21.409], [1.296, 10.063, 16.372], [9.851, 3.544, 21.788], [10.032, 0.788, 16.24], [6.212, 0.461, 16.106], [1.102, 7.505, 21.41], [2.837, 2.11, 18.138], [9.852, 6.353, 21.838], [9.855, 10.166, 20.311], [9.855, 1.101, 21.839], [1.102, 6.033, 20.022], [2.954, 5.798, 16.524], [9.15, 1.812, 14.727], [1.339, 1.923, 16.212], [1.076, 3.336, 17.705], [2.855, 3.547, 21.789], [1.104, 2.252, 21.416], [5.833, 9.387, 14.922], [2.633, 0.76, 16.918], [1.492, 8.211, 14.236], [6.408, 5.939, 16.681], [3.214, 5.264, 12.269], [10.425, 9.009, 14.36], [4.569, 2.525, 14.583], [7.97, 10.485, 13.418], [4.222, 1.136, 16.175]]}, "structure_after_r2SCAN": {"cell_angstrom": [10.5, 10.5, 27.0], "elements": "O Si Si O O Si Si O O Si O O Si O O O O O Si O O O O O O O O O Si O O Si O O O Si Si O O O Si O O O Si O O Si O O Si Si Si O Si O O O O Si O O Si Si Si O Si Si O O O O Hf Hf O Hf Hf O O O Hf Hf O O O O O O O O O O Hf O O O Hf Hf Hf O O O O O O Hf O Hf O O O O O O O O O Hf Hf Hf O O O Hf O O O Hf O O Hf Hf Hf O O Hf O O Hf O O Hf O Hf O Ge Ge Li O O Li O O", "tags": "100010111110100100110000101010101110111100001000010111000110101000100110121112112212122212122221121221112221121211222221211111121211212222111122111111111", "positions_angstrom": [[10.216, 0.184, 9.837], [2.773, 7.508, 6.043], [5.548, 6.995, 6.847], [3.584, 1.217, 7.788], [3.047, 0.558, 10.244], [3.217, 6.475, 8.553], [10.119, 5.164, 10.57], [2.452, 2.626, 11.846], [5.073, 9.763, 9.089], [6.353, 9.494, 10.126], [8.195, 2.442, 9.311], [2.497, 7.604, 7.642], [2.691, 1.006, 11.762], [8.548, 8.969, 5.885], [0.393, 4.509, 6.621], [9.373, 9.118, 11.814], [6.854, 7.806, 7.359], [10.115, 5.268, 8.984], [4.248, 0.681, 9.161], [7.231, 8.079, 10.292], [9.142, 8.653, 8.455], [6.147, 5.694, 6.085], [2.276, 0.732, 5.655], [8.913, 0.657, 7.422], [1.136, 4.7, 10.92], [10.33, 0.14, 5.277], [1.277, 0.148, 12.045], [8.212, 4.478, 7.328], [0.234, 9.826, 11.13], [4.796, 1.503, 5.505], [9.107, 4.048, 11.139], [2.027, 4.667, 6.575], [4.298, 7.72, 12.299], [5.77, 9.822, 11.553], [5.211, 1.891, 9.683], [0.05, 9.358, 8.875], [5.255, 3.503, 9.503], [3.824, 0.62, 12.83], [6.711, 2.127, 14.468], [2.997, 6.773, 10.136], [6.69, 4.342, 6.786], [7.545, 0.778, 5.161], [4.416, 7.71, 5.89], [2.776, 3.269, 6.165], [7.801, 1.45, 13.467], [5.593, 3.934, 7.928], [2.401, 5.958, 5.607], [9.656, 5.201, 7.437], [9.346, 6.672, 6.826], [7.755, 2.043, 11.973], [8.824, 0.057, 5.89], [2.639, 4.115, 11.226], [8.393, 7.741, 11.378], [0.83, 8.633, 10.119], [1.202, 10.078, 5.983], [2.55, 5.073, 8.063], [4.798, 6.534, 8.207], [9.474, 6.579, 11.068], [3.809, 4.027, 10.059], [6.364, 1.635, 5.918], [6.48, 3.944, 10.502], [6.475, 1.238, 7.501], [7.864, 3.105, 10.758], [3.366, 1.736, 6.272], [7.773, 1.135, 8.484], [0.888, 9.844, 7.573], [3.079, 6.835, 11.776], [8.456, 7.984, 7.151], [6.737, 3.186, 5.673], [1.679, 7.392, 12.5], [7.47, 0.014, 9.581], [1.851, 8.677, 5.389], [4.854, 3.151, 17.301], [4.873, 2.264, 20.986], [6.572, 9.919, 17.651], [8.214, 3.536, 17.292], [8.614, 8.903, 13.994], [3.122, 1.115, 21.41], [4.86, 6.766, 15.789], [8.816, 7.527, 15.45], [3.12, 10.181, 19.883], [6.625, 10.18, 19.881], [9.868, 2.24, 16.98], [4.872, 3.516, 19.404], [7.758, 7.542, 12.844], [6.625, 8.807, 21.351], [10.123, 8.806, 21.362], [8.384, 8.768, 19.4], [3.092, 9.044, 14.21], [3.12, 6.368, 21.411], [6.799, 7.39, 17.434], [4.873, 0.792, 19.595], [10.12, 4.926, 19.887], [8.372, 6.044, 19.591], [6.624, 1.115, 21.409], [1.28, 4.738, 15.823], [5.026, 8.284, 17.144], [4.872, 7.514, 20.983], [4.848, 9.408, 13.244], [1.364, 8.768, 19.4], [8.375, 3.518, 19.402], [10.175, 9.953, 17.676], [3.108, 4.651, 17.768], [8.421, 10.055, 15.848], [1.372, 0.795, 19.594], [3.119, 4.927, 19.889], [4.871, 6.042, 19.596], [1.431, 8.521, 17.344], [6.478, 4.57, 17.745], [6.624, 3.556, 21.357], [6.718, 2.131, 17.118], [8.375, 0.795, 19.591], [1.396, 7.223, 15.423], [10.114, 4.67, 17.783], [1.371, 3.517, 19.407], [3.118, 8.807, 21.351], [6.622, 6.366, 21.41], [8.375, 2.262, 20.985], [6.622, 4.928, 19.886], [10.092, 5.938, 16.106], [4.874, 8.767, 19.4], [4.343, 4.074, 15.628], [3.076, 7.345, 17.465], [8.436, 8.562, 17.306], [8.483, 4.81, 15.803], [3.309, 9.908, 17.704], [10.22, 7.355, 17.551], [8.374, 7.514, 20.982], [1.596, 10.058, 16.027], [10.118, 3.554, 21.361], [10.319, 0.676, 15.812], [6.5, 0.503, 15.86], [1.369, 7.515, 20.984], [3.012, 2.127, 17.78], [10.119, 6.362, 21.412], [10.123, 10.176, 19.885], [10.122, 1.111, 21.412], [1.37, 6.043, 19.596], [3.2, 5.759, 16.091], [9.328, 1.341, 14.118], [1.594, 1.897, 15.787], [1.283, 3.321, 17.266], [3.122, 3.557, 21.362], [1.372, 2.261, 20.989], [5.488, 9.334, 15.328], [2.913, 0.784, 16.552], [1.572, 8.333, 14.002], [6.596, 5.891, 16.222], [3.218, 5.254, 12.253], [10.574, 9.258, 14.148], [4.805, 2.688, 14.368], [7.175, 10.354, 13.616], [4.511, 1.31, 15.913]]}, "run_times": ["melt and quench of 2 cells with the learned potential PET-MAD, 64 runs (153 atoms): 1,897 to 5,195 s each on 4 vCPUs (AMD EPYC, Intel Xeon).", "r²SCAN relaxation, 127 runs (153 atoms): 91 to 842 s each on 16 vCPUs (AMD EPYC, Intel Xeon).", "HSE06 single point, 4 runs (153 atoms): 380 to 517 s each on 16 vCPUs (AMD EPYC)."]}